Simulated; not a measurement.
{"formula": "Ba4ZnGa3", "space_group": "Pmm2", "property": "electron–phonon coupling and superconductivity", "method": {"name": "An attempt at harmonic phonons and their coupling to the electrons by linear response in r²SCAN, without spin–orbit coupling", "program": "dft", "known_error": "In our tests, several metals that have been made had an imaginary phonon in PBEsol, and of the 48 that didn't, three had one in r²SCAN."}, "notes": ["The run wasn't on the structure given, but on the one to which it relaxes again in r²SCAN without moments."], "caution": "The crystal's structure or ground state is in some doubt; see the notes after the results.", "structure": {"cell": {"a": 4.606, "b": 5.376, "c": 11.168}, "sites": [["Ba", "1a", 0, 0, 0], ["Ba", "1b", 0, 0.5, 0.4975], ["Ba", "1c", 0.5, 0, 0.7029], ["Ba", "1d", 0.5, 0.5, 0.2025], ["Zn", "1a", 0, 0, 0.3116], ["Ga", "1b", 0, 0.5, 0.8007], ["Ga", "1c", 0.5, 0, 0.3927], ["Ga", "1d", 0.5, 0.5, 0.9002]], "relaxed_in": "r²SCAN", "starting_structure": "a calculated one from the Alexandria database"}, "values": {"electron_phonon_coupling_lambda": null, "superconducting_temperature_K": null}, "ground_state": {"method": "r²SCAN", "program": "dft", "energy_above_hull_meV_per_atom": 31, "magnetic_order": "ferromagnetic", "kind_of_order_is_decided_in_this_method": false}, "notes_on_the_results": {"notes": ["No value is given. The ground state has moments, which a run in PBEsol didn't keep, and this calculation is of the crystal without them.", "In r²SCAN it has an imaginary harmonic phonon, of 5.0i meV at Γ. The crystal may distort, or be held by its atoms' own motion, or the functional may be wrong. In that phonon, Ga has 86% of the atoms' mean square displacement and Ba 13%. That displacement is 100% along b. Of the mean square motion between Ga and its nearest neighbours (Ga and Zn), nearly all is across the bonds.", "The remaining notes are on the crystal's structure and ground state.", "The magnetic order is undecided, since the lowest states are too close to rank with confidence. DFT often gives a metal weak moments that the real one lacks, so this one's may not be real."]}, "run_times": {"this_property": ["r²SCAN single point, 2 runs (8 atoms): 12 s (40 k-points) and 45 s (336 k-points) on 4 vCPUs (Intel Xeon).", "r²SCAN relaxation (8 atoms, 144 k-points, 4 steps): 20 s on 16 vCPUs (Intel Xeon).", "r²SCAN DFPT electron–phonon coupling with its ground state, Boltzmann resistivity and Eliashberg equations, stopped early after an imaginary phonon (8 atoms, 243 k-points, 9-point q-mesh): 8.9 min on 60 vCPUs (Intel Xeon).", "Together these used 9.0 vCPU-hours."]}}